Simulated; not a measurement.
{"formula": "RbBaScSi3O9", "space_group": "P2_1/c", "property": "orbital make-up of the electronic states", "method": {"name": "r²SCAN, with Löwdin's projections of the states", "program": "our DFT code", "known_error": "In our tests on 61 crystals, our DFT code and VASP agreed within 0.05 eV on a centre and 1 point on a share nine times in ten, but another choice of orbitals often changes a share by 10 to 60% of itself, and typically moves a centre by 0.1 eV, or by 0.3 for an early metal's d and 0.7 for a metal's p."}, "notes": ["Our DFT code projects the states on free atoms' orbitals, made orthogonal by Löwdin's method, and our own script averages over energy, so counts and shares are approximate.", "A shell's centre is the mean energy of the middle 80% of its filled states, over all its element's atoms, and its marks are the means around their 10% and 90% points. Its count includes its share of the bonds, so a formally empty shell has one too.", "What a shell has below the lowest energy that is counted, as in the 2s bands of N, O and F, is left out, so its count can be short.", "Energies are from the valence-band top, and states are counted down to −12 eV, or −17 for Rb 4p and Ba 5p. A shell may have gaps between its marks, so its centre is a mean and needn't be a level. Weight in a distant band can pull a mark far out, and the centre too.", "The shares of the highest filled and the lowest empty state are means over any states that are degenerate with them. Those within 0.3 eV can differ, since a flatter band nearby can outweigh that state.", "The empty d shell of Ba is projected on for the shares, and not for the counts.", "The d shells of Ba and Sc are wide enough to take in part of the neighbours' states, so their weight in the filled states can be too high.", "These states are calculated without spin–orbit coupling, which would split Ba 5p and Rb 4p.", "The remaining notes are on the crystal's structure and ground state.", "The gap in r²SCAN is typically 20 to 30% too narrow, by our tests."], "caution": "Some of these results are doubtful; see the notes after them.", "structure": {"cell": {"a": 6.97, "b": 10.226, "c": 13.758, "beta": 120.36}, "sites": [["Rb", "4e", 0.1648, 0.0537, 0.4207], ["Ba", "4e", 0.1711, 0.0588, 0.9122], ["Sc", "4e", 0.4777, 0.5039, 0.7343], ["Si", "4e", 0.1155, 0.2482, 0.6229], ["Si", "4e", 0.2503, 0.7465, 0.816], ["Si", "4e", 0.3698, 0.7357, 0.058], ["O", "4e", 0.0092, 0.2478, 0.2067], ["O", "4e", 0.0998, 0.7149, 0.0048], ["O", "4e", 0.1939, 0.1072, 0.1107], ["O", "4e", 0.2408, 0.6297, 0.7364], ["O", "4e", 0.2793, 0.1275, 0.6536], ["O", "4e", 0.3014, 0.6069, 0.295], ["O", "4e", 0.4097, 0.706, 0.9498], ["O", "4e", 0.44, 0.6132, 0.5899], ["O", "4e", 0.4945, 0.1252, 0.352]], "relaxed_in": "r²SCAN", "starting_structure": "a measured one from the Crystallography Open Database"}, "values": {"filled_shells": {"Rb 4p": {"electrons_per_atom": 6.0, "centre_eV": -8.79, "lower_mark_eV": -9.0, "upper_mark_eV": -8.6}, "Ba 5p": {"electrons_per_atom": 5.9, "centre_eV": -10.45, "lower_mark_eV": -10.7, "upper_mark_eV": -9.6}, "Sc 3d": {"electrons_per_atom": 1.1, "centre_eV": -2.42, "lower_mark_eV": -4.4, "upper_mark_eV": -0.8}, "Si 3p": {"electrons_per_atom": 0.9, "centre_eV": -3.98, "lower_mark_eV": -6.6, "upper_mark_eV": -1.4}, "O 2p": {"electrons_per_atom": 5.2, "centre_eV": -2.17, "lower_mark_eV": -5.5, "upper_mark_eV": -0.3}}, "shares_within_0.3_eV_of_the_valence_band_top_percent": {"O 2p": 96, "Ba 5d": 1, "Sc 3d": 1, "Si 3p": 1, "the rest": 2}, "shares_within_0.3_eV_of_the_conduction_band_bottom_percent": {"Ba 5d": 22, "O 2p": 4, "Sc 3d": 1, "Si 3p": 1, "the rest": 72}, "shares_of_the_highest_filled_state_percent": {"O 2p": 96, "Ba 5d": 1, "Sc 3d": 1, "the rest": 2}, "shares_of_the_lowest_empty_state_percent": {"Ba 5d": 16, "O 2p": 2, "the rest": 81}}, "ground_state": {"method": "r²SCAN", "program": "our DFT code", "energy_above_hull_meV_per_atom": 0, "magnetic_order": "none"}, "notes_on_the_results": {"notes": ["The highest energy at which Rb 4p holds most of the states is −8.58 eV, and the next band begins 1.20 eV above that. The highest energy at which Ba 5p holds most of the states is −10.23 eV, and the next band begins 1.25 eV above that.", "The rest of the states lies in shells that aren't named, such as most elements' outer s, or in no orbital, as between the atoms. At the conduction-band bottom it is so large that the named shells are a poor description. Most metals' empty p shells aren't projected on, so their neighbours' counts and shares take in part of that weight."]}, "run_times": {"this_property": ["Our DFT code, r²SCAN single point with density of states, 2 runs (60 atoms, 36 k-points, 240-point k-mesh for the density of states): 4.4 to 4.6 min each on 16 vCPUs (AMD EPYC).", "Of these, the runs added for the analysis of the shells (methods run: r²SCAN) used 71 vCPU-minutes.", "Of these, the runs added for the analysis of the band edges (methods run: r²SCAN) used 74 vCPU-minutes.", "A calculation may also rest on runs that weren't added for it."]}}